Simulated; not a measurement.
{"formula": "RbCo2As2", "space_group": "I4/mmm", "property": "optical response and colour of a metal", "method": {"name": "r²SCAN", "program": "dft", "known_error": "In our tests on 21 metals, its reflectance near 633 nm missed the measured one by 4 percentage points in the median, but by 19 to 28 in copper, TiN and AuAl₂, and in an earlier test by 38 in VN."}, "notes": ["The spectrum is that of independent particles, without local fields or spin–orbit coupling. The free electrons' damping isn't calculated, but taken as 0.1 eV. The transitions between bands are smeared by 0.1 eV, and their lifetimes, which would smooth peaks and dips, are left out.", "A reflectance is a flat surface's at normal incidence, and the colour is that of its mirror reflection in daylight. They and ε are means over polarisations. The film is free-standing and has that mean ε, and the sunlight is AM1.5G. The sphere is far smaller than the wavelength, and a value for a range is a mean over photon energy. The dip is the lowest clear local minimum from 390 to 750 nm, and its place is only rough.", "The lowest plasmon is taken as the first energy at which ε₁ rises through zero with an ε₂ under 2, or under 5 if that zero is sharp. The strongest peak of energy loss can lie far higher. Over 8 eV ε₁ often grazes zero, so the plasmon can be many eV wide, and another zero could have counted. Its energy hasn't been tested against measurement."], "values": {"unscreened_plasma_energy_of_free_electrons_eV": 3.08, "least_unscreened_plasma_energy_over_polarisations_eV": 1.37, "polarisation_of_plasmon_and_onset": "across c", "lowest_plasmon_eV": 11.07, "interband_onset_eV": null, "reflectance_percent": {"450 nm": 37, "550 nm": 34, "633 nm": 49, "650 nm": 49}, "permittivity_at_633_nm": {"ε1": -2.1, "ε2": 15}, "dip_in_reflectance": {"wavelength_nm": 530, "reflectance_percent": 33}, "interband_ε2": {"0.5 eV": 9.0, "0.75 eV": 9.3, "1 eV": 9.2, "1.25 eV": 8.8, "1.5 eV": 16, "2 eV": 14, "3 eV": 6.8, "5 eV": 6.3}, "plasmonic_quality_−ε1/ε2_at_633_nm": 0.13, "colour_CIELAB": {"L*": 68, "a*": 12, "b*": 2, "C*": 12}, "sunlight_absorbed_by_an_opaque_piece_percent": 59, "daylight_through_a_10_nm_film_percent": 43, "width_of_hyperbolic_range_eV": 0.05, "absorption_of_a_small_sphere_in_water_um2_per_um3": {"400 to 700 nm": 17, "700 to 1350 nm": 6.1}, "mean_interband_ε2_from_800_to_2500_nm": 10}, "structure": {"cell": {"a": 3.757, "c": 14.318}, "sites": [["Rb", "2a", 0, 0, 0], ["Co", "4d", 0, 0.5, 0.25], ["As", "4e", 0, 0, 0.3412]], "relaxed_in": "r²SCAN", "starting_structure": "a calculated one from the Materials Project"}, "ground_state": {"method": "r²SCAN", "program": "dft", "energy_above_hull_meV_per_atom": 0, "magnetic_order": "none"}, "notes_on_the_results": {"notes": ["The free electrons' plasma energy is 3.08 eV (3.6 across c and 1.4 along c). The plasmon is given for light polarised across c, where the crystal conducts best. That polarisation's ε₁ first rises through zero at 0.91 eV, but with an ε₂ of 12 that is too damped to count as a plasmon. The lowest zero that is sharp, or has little loss, is the plasmon at 11.07 eV.", "Up to 8 eV, the mean ε₂ of the transitions between bands has local peaks of 18 at 1.8 eV and 7.6 at 5.5 eV. For light polarised across c, the ε₂ of the transitions between bands is already over 1 at 0.3 eV, the lowest energy that is looked at, so no onset is given. A clear window, in which it stays under 1 just above the plasmon, is looked for only where the plasmon lies under 5 eV.", "At 633 nm, by axis, ε is −3.4 + 20i across c and 0.57 + 6.1i along c. Depending on the polarisation, it reflects 57% across c and 32% along c, a contrast of 25 points.", "Between 0.5 and 5 eV, a small sphere of it in water absorbs with its most prominent peak at 4.97 eV, where its cross-section for each volume is 67 μm² per μm³ and ε is −0.65 + 3.7i for the polarisation that absorbs most. The sphere's plasmon needs ε₁ near −3.5 and a small ε₂.", "From 0.53 eV to 0.58 eV the crystal is hyperbolic: ε₁ is negative for one polarisation and positive for another, and in both larger in size than ε₂. The loss matters least at 0.54 eV, where ε is −24 + 21i across c and 4.1 + 3.5i along c. Its lower end is set by the positive ε₁, and just beyond it ε is 3.3 + 3.4i along c. Its upper end is set by the negative ε₁, and just beyond it ε is −18 + 19i across c."]}, "run_times": {"this_property": ["r²SCAN single point with independent-particle optics (5 atoms, 576 k-points, 78 bands, k·p interpolation between the k-points): 26 s on 4 vCPUs (AMD EPYC)."]}}